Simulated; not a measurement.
{"formula": "Na2HoYSe4", "space_group": "P2/m", "property": "relaxed structure and formation energy", "method": {"name": "r²SCAN+rVV10", "program": "our DFT code"}, "notes": ["A learned potential took the relaxation's first steps, and DFT finished it. No distortion of lower symmetry was looked for, except any that an order of spins or orbitals brings, so the crystal may be unstable against one.", "The hull is built from a list of measured and predicted phases of these elements, in the same method. Most of those were relaxed by a learned potential and then loosely by DFT, which in a few left the potential's cell as it was.", "A label such as Na1 counts that element's sites, in the structure's order.", "The formation energy is relative to bcc Na, hcp Ho (taken without spin, though weak 5d moments would lower that metal by about 20 meV per atom in r²SCAN with 4f frozen), hcp Y (ferromagnetic in r²SCAN+rVV10, unlike the real metal; the moments lower that metal by about 40 meV per Y atom) and trigonal Se.", "Our list of phases has no other structure of this formula, so none was compared.", "Ho is calculated as trivalent, with its 4f electrons held in the core, so their moment and levels are left out. Its PAW file is pslibrary's, regenerated with an added f projector that was set by agreement with VASP.", "Holding 4f in the core leaves false steps in formation energy from one lanthanide to the next. The energy above the hull mostly cancels these steps. A frozen 4f shell overstates the lanthanides' contraction. In our r²SCAN tests against measured cells, insulators' volumes were typically 2% too large with Pr or Nd and 1 to 2% too small with Dy to Tm, against 0.5% too large with Y, La or Lu.", "The gap in r²SCAN+rVV10 is usually too narrow, but the 4f levels that are left out, above all Pr's and Tb's, can really lie inside a wide gap, and make the real one narrower still."], "structure": {"cell": {"a": 7.099, "b": 4.099, "c": 7.261, "beta": 109.02}, "sites": [["Na", "1a", 0, 0, 0], ["Na", "1e", 0.5, 0.5, 0], ["Ho", "1f", 0, 0.5, 0.5], ["Y", "1g", 0.5, 0, 0.5], ["Se", "2m", 0.2425, 0, 0.732], ["Se", "2n", 0.2542, 0.5, 0.2672]], "relaxed_in": "r²SCAN+rVV10", "before_relaxation": {"source": "a calculated one from the Alexandria database", "space_group": "P2/m", "cell": {"a": 7.168, "b": 4.139, "c": 7.402, "beta": 108.81}, "sites": [["Na", "1a", 0, 0, 0], ["Na", "1e", 0.5, 0.5, 0], ["Ho", "1f", 0, 0.5, 0.5], ["Y", "1g", 0.5, 0, 0.5], ["Se", "2m", 0.2416, 0, 0.7288], ["Se", "2n", 0.2557, 0.5, 0.2705]]}}, "values": {"formation_energy_eV_per_atom": -1.994, "energy_above_hull_meV_per_atom": 0, "band_gap_eV": 2.2, "gap_is_direct": true, "least_direct_gap_eV": 2.2, "density_g_per_cm3": 5.12, "volume_Å3_per_atom": 24.97, "magnetic_order_without_4f_moments": "none", "dimensions_of_bonding": 3, "is_polar": false, "nearest_neighbours_Å": {"Ho–Se": 2.85, "Y–Se": 2.86, "Na–Se": 2.99}, "neighbours": {"Na1": "6 Se at 2.99 Å [NaSe₆ octahedron, angles 86 to 94°]", "Na2": "6 Se at 3.00 Å [NaSe₆ octahedron, angles 86 to 94°]", "Ho": "6 Se at 2.85 Å [HoSe₆ octahedron]", "Y": "6 Se at 2.86 Å [YSe₆ octahedron]", "Se1": "2 Ho at 2.85 Å, 1 Y at 2.86 Å and 3 Na (1 at 2.99 and 2 at 3.00 Å)", "Se2": "1 Ho at 2.85 Å, 2 Y at 2.86 Å and 3 Na (2 at 2.99 and 1 at 3.00 Å)"}, "lowest_mixture_of_other_formulas": [{"formula": "NaHoSe2", "space_group": "R-3m", "share_of_atoms": 0.5, "formation_energy_eV_per_atom": -1.994, "structure_is_from": "the Materials Project"}, {"formula": "NaYSe2", "space_group": "R-3m", "share_of_atoms": 0.5, "formation_energy_eV_per_atom": -1.995, "structure_is_from": "the Materials Project"}], "energy_above_that_mixture_meV_per_atom": 0}, "notes_on_the_results": {"notes": ["Through its 6 Se, Na1 shares edges with 6 Na, 4 Ho and 2 Y, and corners with 6 Y. Through its 6 Se, Na2 shares edges with 6 Na, 2 Ho and 4 Y, and corners with 6 Ho. Through its 6 Se, Ho shares edges with 6 Na, 2 Ho and 4 Y, and corners with 6 Na. Through its 6 Se, Y shares edges with 6 Na, 4 Ho and 2 Y, and corners with 6 Na.", "No moments survive from a start with parallel spins.", "The band gap is direct, at Γ. The conduction bands are as low at the zone-boundary point k = (0.5, 0.5, −0.5), to within 0.01 eV. Here k is in the reciprocal axes of the conventional cell."], "on_the_method": {"known_error": "On compounds with a large volume per atom in our tests, it missed measured formation enthalpies by 0.06 eV per atom and volumes by 1.7% on average. Its competing phases and elements may have used any of our builds. Put on one zero, their energies agreed within 0.13 meV per atom in nine of ten, but about one magnetic run in fifty ended in another state."}}, "run_times": {"relaxation_and_ground_state": ["The learned potential PET-OMat, first guess at the structure, which DFT may not use (8 atoms): 6 s on 4 vCPUs (Intel Xeon).", "Our DFT code, r²SCAN+rVV10 single point, 2 runs (8 atoms): 14 s (54 k-points, spin-polarised) and 15 s (200 k-points) on 4 vCPUs (Intel Xeon).", "Our DFT code, r²SCAN+rVV10 relaxation (8 atoms, 54 k-points, 6 steps): 21 s on 4 vCPUs (Intel Xeon).", "Our DFT code, r²SCAN+rVV10 single point with band energies (8 atoms, 54 k-points, bands at 114 k-points): 6 s on 16 vCPUs (AMD EPYC).", "Our DFT code, r²SCAN+rVV10 single point with band energies (8 atoms, 54 k-points, bands at 10 k-points): 12 s on 4 vCPUs (Intel Xeon).", "Together these used 6.1 vCPU-minutes."]}}